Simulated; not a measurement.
{"formula": "Zn2GaAsO6", "space_group": "C2/c", "property": "large polarons", "method": {"name": "r²SCAN, by Fröhlich's model and Feynman's solution of it, from the band masses, the Born charges and the vibrations at Γ", "program": "dft", "known_error": "In our tests on six simple semiconductors and halides, the electrons' coupling lay within 20% of the value that follows from measurements in five (listed by Devreese, arXiv:cond-mat/0004497) and was half of it in CuCl (whose measured phonon we took from memory), and holes, edges of d or f bands and compounds of Pb, Bi or Po weren't tested."}, "notes": ["Spin–orbit coupling is left out. Where an edge is made of the levels of As, other than s levels, it can change that carrier's mass severalfold, and the other values change with the mass.", "Masses are in electron masses, at the polar phonons' energy from each band edge, and α is the Fröhlich coupling. The model leaves out short-range forces, which can trap a carrier whatever its α.", "Here k is in the reciprocal vectors of the cell that is given.", "The remaining notes are on the crystal's structure and ground state.", "The gap in r²SCAN is typically 20 to 30% too narrow, by our tests."], "caution": "Some of these results are doubtful; see the notes after them.", "values": {"electron_frohlich_coupling": 1.3, "electron_polaron_binding_meV": 88, "electron_polaron_mass_m_e": 0.34, "hole_frohlich_coupling": null, "hole_polaron_binding_meV": null, "hole_polaron_mass_m_e": null, "mean_longitudinal_polar_phonon_meV": 66}, "structure": {"cell": {"a": 9.515, "b": 8.683, "c": 5.108, "beta": 97.12}, "sites": [["Zn", "8f", 0.1846, 0.0968, 0.293], ["Ga", "4e", 0, 0.4123, 0.25], ["As", "4e", 0, 0.7642, 0.25], ["O", "8f", 0.102, 0.2611, 0.0728], ["O", "8f", 0.1066, 0.4097, 0.6214], ["O", "8f", 0.123, 0.1034, 0.6436]], "relaxed_in": "r²SCAN", "starting_structure": "a calculated one from the Alexandria database"}, "ground_state": {"method": "r²SCAN", "program": "dft", "energy_above_hull_meV_per_atom": 37, "magnetic_order": "none"}, "notes_on_the_results": {"notes": ["ε∞ is 3.94 and ε₀ is 11.9, and 1/ε∞ − 1/ε₀, as a mean over directions, is 0.170. The longitudinal polar modes that screen most lie between 27 and 96 meV. One mean stands for them only roughly.", "Electrons, at Γ: the conductivity mass is 0.27, and α uses ⟨√m⟩² = 0.27. Summed over the polar modes, α is 1.30, and with a mean phonon of 66 meV the length √(ħ/2mω) is 14.7 Å. The polaron is bound by 87.6 meV, and its mass is 0.34.", "Holes, at a point near k = (0.12, 0.27, −0.28): the conductivity mass is 2.8, and α uses ⟨√m⟩² = 4.4. Summed over the polar modes, α is 5.10, and with a mean phonon of 69 meV the length √(ħ/2mω) is 3.5 Å. The polaron is bound by 379 meV, and its mass is 110. With the band's anisotropy, the coupling is taken to add to the polaron's mass as α = 8.35 would in a round band. By direction and band, the masses run from about 1.0 to 21 or more, so one mass stands for them only roughly. The polaron's mass is unsure, since at so strong a coupling it rises steeply with any error in α, and the carrier may trap itself. None of these numbers for the holes counts as a value, since in r²SCAN another valley at a point near k = (0.92, 0, −0.23), or a flat stretch of the band, lies within 0.05 eV of their edge, and the model leaves that out."]}, "run_times": {"this_property": ["r²SCAN DFPT Γ-point phonons, permittivity and Born charges with their ground state (20 atoms, 72 k-points, further k-points of its own for the field's response): 88 s on 16 vCPUs (Intel Xeon).", "r²SCAN single point with band energies, 2 runs (20 atoms, 48 k-points): 22 s (bands at 105 k-points) and 40 s (bands at 393 k-points) on 16 vCPUs (Intel Xeon).", "r²SCAN single point with band energies, 3 runs (20 atoms, 48 k-points): from 14 s (bands at 1 k-point) to 19 s (bands at 17 k-points) on 4 vCPUs (Intel Xeon), summing to 50 s.", "Together these used 43 vCPU-minutes."]}}